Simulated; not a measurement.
{"material": "amorphous SiO₂/largely crystalline HfO₂ with an oxide layer of 75% Al and 25% Eu", "family": "dipole layers between amorphous silica and largely crystalline hafnia", "design": {"dopant": "Eu", "codopant": "Al", "share": 75}, "added_cations_1e14_per_cm2": {"Al": 5.44, "Eu": 1.81}, "method": "Learned potentials made this structure. NEP89 quenched the two films, and PET-MAD relaxed them, and then, with every mass set to 25 u, melted the middle of the stack at 5000 K, held it at 3200 K for 4.5 ps, cooled it to 1400 K in 9 ps and then to 100 K, and relaxed it. r²SCAN in VASP at 420 eV (PAW, Γ point, dipole correction) then relaxed it for up to 12 steps, towards 0.12 eV/Å. Atoms tagged 0 stayed where the potentials put them, and those tagged 2 moved as one body. A threshold shift is the vacuum step of a blank, which is the same stack with a layer of HfO₂, less this stack's. The learned potential is poor for open 4f shells, so it melted Y in place of Eu, and only the DFT relaxation tells the two apart. There Eu is trivalent, with its 4f electrons held in the core, so their levels are left out of the gap. Our DFT code has no PAW file of Eu, Gd or Yb with 4f in the core, so VASP calculated these cells. The undoped ones are our DFT code's.", "check_against_measurements": "This method missed its check: for six elements, differences between mean shifts were 0.32 V off, where 0.25 was allowed and predicting no change gives 0.44. That supports a large change's direction, and not its size. The other quantities are unchecked. Measured with Al alone, in other stacks: +40 mV for each 10¹⁴/cm² (Suarez-Segovia et al., IEEE Electron Device Letters), and +0.12 V for 0.56 nm of its oxide (Zheng et al., IEEE Transactions on Electron Devices, 2022). No measured shift was compared for Eu.", "limits": "There is no silicon channel, gate metal or fixed charge, and the layer was put at the interface by hand. The potentials have no explicit long-range electrostatics. PET-MAD's energies favour large dipoles more than r²SCAN's do, so it probably exaggerates differences between layers. The slab's free faces can set its gap. The melt's height is fixed by an assumed volume for each oxide, which the added thickness mostly repeats.", "note": "This is one small glass. Its step scatters from glass to glass by 0.6 to 1.2 V, depending on the layer, so only the mean of many is a prediction. A state's shares are of its weight inside VASP's PAW spheres, and another division would give other shares.", "zero_of_the_shifts": "The blank only adds HfO₂ to HfO₂, which should shift nothing, yet its vacuum step lies 0.26 ± 0.05 V from that of the stack with no layer, for an unknown cause. So the zero of these shifts is unsure by about that much, and those from the blank were mostly more negative than the measured ones.", "threshold_shift_of_all_cells_V": {"mean": 0.061, "standard_error": 0.088, "cells": 125, "mean_from_the_stack_with_no_layer": 0.329}, "r2SCAN": {"vacuum_step_hafnia_less_silica_eV": -1.103, "slab_gap_eV": 4.54, "highest_filled_state_shares": {"O": 0.94, "Si": 0.0, "Hf": 0.05, "Al": 0.0, "Eu": 0.0}, "lowest_empty_state_shares": {"O": 0.14, "Si": 0.0, "Hf": 0.86, "Al": 0.0, "Eu": 0.0}, "threshold_shift_V": -1.283, "largest_force_left_eV_per_angstrom": 0.082, "dopants": {"Al": {"effective_coordination_number": 4.08, "oxygen_bond_angstrom": 1.773, "share_of_its_oxygens_on_Si": 0.61, "share_of_its_oxygens_on_Hf": 0.52}, "Eu": {"effective_coordination_number": 4.99, "oxygen_bond_angstrom": 2.308, "share_of_its_oxygens_on_Si": 0.42, "share_of_its_oxygens_on_Hf": 0.67}}, "Si_O_Si_bridges": 39, "oxygens_on_one_Si": 18, "O_O_bonds": 0}, "structure_from_the_learned_potentials": {"cell_angstrom": [10.5, 10.5, 29.0], "elements": "O Si Si Si O O O Si O O O Si Si O Si O Si Si Si O Si O O Si O O O Si Si O O O O O Si O O Si O O Si O O O O Si O O Si O O O O Si O Si O O O Si Si O O Si O O O O O O O O Hf O O Hf O O O O Hf O O Hf Hf O Hf O O O Hf O Hf O O O O O Hf O Hf O O O Hf O O Hf O O Hf Hf O O Hf O O O O Hf Hf O O O O Hf O Hf O O Hf O O O Hf O O O Hf O Hf O O Hf O O Al Al O O O O O O O O Eu O O Al Al Al Eu Al", "tags": "11100011111001000110111001011001110001011000001100101011000001110010000121212211121221122211111221212111221211112122221122111122221211222222112111111111111111111111", "positions_angstrom": [[0.462, 4.208, 14.385], [7.585, 9.509, 16.049], [6.403, 7.355, 9.401], [1.159, 3.825, 6.15], [6.919, 7.622, 6.165], [6.469, 1.469, 6.387], [10.217, 4.09, 10.042], [9.094, 3.747, 11.127], [4.124, 7.74, 13.871], [7.309, 0.235, 11.179], [4.562, 0.208, 11.035], [8.874, 3.632, 6.475], [10.361, 4.846, 8.65], [10.404, 1.541, 15.292], [3.841, 4.795, 5.954], [1.033, 4.197, 7.736], [7.846, 0.888, 7.064], [8.234, 1.069, 10.124], [3.319, 9.834, 10.409], [4.77, 3.497, 5.554], [6.994, 5.695, 11.936], [9.809, 0.736, 10.303], [7.501, 6.829, 17.748], [8.081, 8.376, 7.049], [1.217, 0.791, 8.386], [8.498, 5.1, 11.727], [1.856, 8.238, 7.567], [5.928, 9.887, 11.362], [0.54, 10.468, 9.58], [8.982, 2.022, 6.769], [10.392, 9.069, 9.019], [6.227, 4.422, 12.603], [3.668, 6.016, 11.943], [6.183, 1.854, 13.338], [2.26, 1.358, 7.284], [3.602, 4.779, 7.553], [3.718, 9.927, 8.777], [1.401, 1.162, 14.701], [2.317, 4.683, 5.361], [8.053, 2.635, 10.553], [0.801, 3.377, 12.999], [7.567, 8.204, 8.609], [1.594, 2.268, 6.135], [10.159, 4.002, 5.524], [4.715, 6.122, 5.632], [6.066, 3.047, 6.438], [6.594, 8.307, 15.438], [9.048, 8.804, 15.789], [0.318, 7.854, 8.043], [0.245, 6.421, 8.816], [1.78, 10.324, 10.615], [8.157, 9.908, 6.508], [1.581, 4.257, 11.961], [4.162, 3.597, 8.495], [4.229, 5.086, 19.451], [3.124, 7.38, 12.536], [7.372, 3.883, 5.913], [3.384, 2.216, 8.096], [7.768, 0.681, 8.65], [3.17, 9.232, 7.401], [5.41, 7.195, 6.642], [3.934, 3.915, 10.029], [6.636, 6.105, 10.395], [5.383, 3.287, 13.388], [5.585, 6.609, 8.157], [2.811, 0.039, 6.507], [9.789, 2.966, 12.398], [9.612, 7.793, 6.922], [8.996, 4.578, 7.798], [4.389, 8.449, 6.71], [5.712, 3.369, 8.009], [3.906, 3.285, 12.842], [4.302, 0.019, 23.21], [4.495, 5.474, 16.71], [5.775, 0.02, 21.825], [1.492, 10.472, 19.281], [3.01, 8.776, 23.582], [8.295, 7.018, 21.631], [7.326, 1.775, 19.9], [2.578, 10.473, 17.684], [0.505, 5.814, 18.273], [8.298, 3.519, 21.632], [4.748, 7.548, 18.496], [4.302, 3.52, 23.213], [6.886, 5.272, 22.117], [3.862, 2.614, 17.724], [0.12, 8.72, 14.28], [5.77, 7.02, 21.823], [0.203, 1.769, 23.633], [0.203, 8.771, 23.636], [8.084, 3.611, 19.324], [1.419, 1.901, 13.259], [8.152, 10.498, 19.355], [6.796, 3.99, 17.697], [1.73, 5.282, 19.939], [3.049, 0.02, 21.624], [5.45, 8.768, 23.638], [1.974, 8.684, 20.015], [9.554, 3.519, 23.213], [7.432, 10.044, 17.543], [1.636, 5.274, 22.111], [1.864, 1.87, 19.92], [9.377, 2.8, 18.047], [4.618, 0.341, 15.624], [1.64, 1.771, 22.11], [0.518, 7.023, 21.82], [2.474, 2.015, 15.621], [6.89, 1.77, 22.118], [7.103, 5.541, 15.315], [1.163, 7.48, 15.646], [9.938, 3.287, 16.25], [8.43, 6.99, 19.535], [5.774, 3.52, 21.826], [9.477, 5.132, 19.488], [1.639, 8.772, 22.109], [0.523, 0.021, 21.819], [0.201, 5.271, 23.636], [5.448, 5.271, 23.639], [1.579, 7.347, 13.119], [2.838, 3.574, 19.291], [9.552, 7.02, 23.213], [8.3, 0.014, 21.632], [6.971, 5.361, 19.951], [9.82, 5.325, 16.627], [7.415, 8.747, 20.003], [8.505, 6.706, 15.849], [3.047, 3.522, 21.629], [9.557, 0.017, 23.212], [8.261, 5.272, 23.586], [8.263, 1.772, 23.588], [3.204, 7.009, 19.569], [3.007, 5.276, 23.582], [10.06, 0.005, 19.02], [10.055, 7.514, 18.621], [6.888, 8.77, 22.116], [3.043, 7.029, 21.627], [0.522, 3.522, 21.82], [3.011, 1.773, 23.581], [4.299, 7.022, 23.211], [5.451, 1.77, 23.639], [5.753, 5.803, 18.245], [2.579, 5.478, 15.002], [8.261, 8.769, 23.589], [3.324, 4.007, 16.052], [5.263, 3.493, 15.06], [6.867, 6.988, 12.853], [5.883, 7.982, 13.829], [5.712, 0.461, 14.33], [9.755, 6.766, 14.219], [3.295, 8.486, 11.33], [7.324, 0.255, 15.041], [8.205, 3.029, 15.359], [5.862, 9.626, 13.021], [9.596, 10.03, 13.275], [2.186, 6.878, 17.916], [5.894, 8.556, 10.431], [3.245, 7.421, 16.087], [1.729, 4.105, 17.52], [1.612, 10.085, 14.697], [3.548, 1.08, 16.772], [0.96, 6.076, 14.443], [6.796, 3.952, 15.914], [8.661, 1.34, 13.684], [3.295, 4.363, 11.576]]}, "structure_after_r2SCAN": {"cell_angstrom": [10.5, 10.5, 29.0], "elements": "O Si Si Si O O O Si O O O Si Si O Si O Si Si Si O Si O O Si O O O Si Si O O O O O Si O O Si O O Si O O O O Si O O Si O O O O Si O Si O O O Si Si O O Si O O O O O O O O Hf O O Hf O O O O Hf O O Hf Hf O Hf O O O Hf O Hf O O O O O Hf O Hf O O O Hf O O Hf O O Hf Hf O O Hf O O O O Hf Hf O O O O Hf O Hf O O Hf O O O Hf O O O Hf O Hf O O Hf O O Al Al O O O O O O O O Eu O O Al Al Al Eu Al", "tags": "11100011111001000110111001011001110001011000001100101011000001110010000121212211121221122211111221212111221211112122221122111122221211222222112111111111111111111111", "positions_angstrom": [[0.767, 4.042, 14.337], [7.806, 9.361, 15.916], [6.444, 7.305, 9.39], [1.159, 3.825, 6.15], [6.919, 7.622, 6.165], [6.469, 1.469, 6.387], [10.29, 4.02, 10.001], [9.22, 3.692, 11.133], [4.303, 7.682, 13.755], [7.394, 0.146, 11.141], [4.633, 0.167, 11.021], [8.874, 3.632, 6.475], [10.361, 4.846, 8.65], [10.67, 1.358, 15.127], [3.841, 4.795, 5.954], [1.033, 4.197, 7.736], [7.846, 0.888, 7.064], [8.275, 1.04, 10.111], [3.367, 9.816, 10.402], [4.77, 3.497, 5.554], [7.129, 5.621, 11.868], [9.85, 0.726, 10.314], [7.792, 6.69, 17.597], [8.081, 8.376, 7.049], [1.217, 0.791, 8.386], [8.643, 5.053, 11.712], [1.856, 8.238, 7.567], [5.995, 9.825, 11.324], [0.576, 10.447, 9.587], [8.982, 2.022, 6.769], [10.392, 9.069, 9.019], [6.362, 4.323, 12.479], [3.903, 5.976, 11.837], [6.336, 1.732, 13.191], [2.26, 1.358, 7.284], [3.602, 4.779, 7.553], [3.718, 9.927, 8.777], [1.673, 1.012, 14.53], [2.317, 4.683, 5.361], [8.13, 2.583, 10.63], [1.032, 3.273, 12.906], [7.567, 8.204, 8.609], [1.594, 2.268, 6.135], [10.159, 4.002, 5.524], [4.715, 6.122, 5.632], [6.066, 3.047, 6.438], [6.732, 8.214, 15.364], [9.25, 8.627, 15.616], [0.318, 7.854, 8.043], [0.245, 6.421, 8.816], [1.825, 10.296, 10.612], [8.157, 9.908, 6.508], [1.76, 4.22, 11.889], [4.162, 3.597, 8.495], [4.57, 4.94, 19.278], [3.311, 7.311, 12.448], [7.372, 3.883, 5.913], [3.384, 2.216, 8.096], [7.768, 0.681, 8.65], [3.17, 9.232, 7.401], [5.41, 7.195, 6.642], [4.027, 3.864, 10.035], [6.784, 6.042, 10.327], [5.576, 3.173, 13.296], [5.585, 6.609, 8.157], [2.811, 0.039, 6.507], [9.999, 2.928, 12.349], [9.612, 7.793, 6.922], [8.996, 4.578, 7.798], [4.389, 8.449, 6.71], [5.712, 3.369, 8.009], [4.053, 3.248, 12.865], [4.706, -0.13, 23.02], [4.793, 5.302, 16.56], [6.178, -0.129, 21.635], [1.812, 10.324, 19.155], [3.414, 8.627, 23.392], [8.699, 6.869, 21.44], [7.68, 1.633, 19.746], [2.838, 10.326, 17.531], [0.822, 5.613, 18.12], [8.702, 3.37, 21.442], [5.038, 7.384, 18.282], [4.706, 3.37, 23.022], [7.29, 5.123, 21.926], [4.158, 2.473, 17.569], [0.392, 8.54, 14.159], [6.174, 6.871, 21.633], [0.607, 1.62, 23.443], [0.607, 8.621, 23.445], [8.417, 3.46, 19.16], [1.639, 1.778, 13.091], [8.491, 10.358, 19.195], [7.119, 3.841, 17.544], [2.082, 5.122, 19.78], [3.453, -0.129, 21.434], [5.854, 8.619, 23.448], [2.338, 8.534, 19.841], [9.958, 3.37, 23.023], [7.744, 9.922, 17.406], [2.04, 5.125, 21.921], [2.228, 1.721, 19.754], [9.69, 2.642, 17.889], [4.874, 0.194, 15.532], [2.043, 1.622, 21.919], [0.922, 6.873, 21.63], [2.742, 1.862, 15.46], [7.294, 1.62, 21.928], [7.418, 5.394, 15.197], [1.424, 7.362, 15.553], [10.191, 3.101, 16.072], [8.764, 6.832, 19.352], [6.178, 3.371, 21.636], [9.807, 4.974, 19.326], [2.042, 8.623, 21.918], [0.927, -0.128, 21.629], [0.605, 5.122, 23.445], [5.852, 5.122, 23.448], [1.774, 7.204, 13.014], [3.19, 3.423, 19.129], [9.956, 6.871, 23.022], [8.704, -0.136, 21.442], [7.317, 5.219, 19.773], [10.116, 5.13, 16.486], [7.792, 8.595, 19.831], [8.826, 6.532, 15.756], [3.451, 3.373, 21.438], [9.961, -0.132, 23.022], [8.665, 5.123, 23.396], [8.667, 1.623, 23.397], [3.527, 6.843, 19.397], [3.411, 5.126, 23.392], [10.392, -0.154, 18.87], [10.362, 7.322, 18.385], [7.292, 8.621, 21.926], [3.447, 6.88, 21.436], [0.926, 3.373, 21.63], [3.415, 1.623, 23.391], [4.703, 6.872, 23.021], [5.855, 1.62, 23.448], [6.065, 5.639, 18.07], [2.866, 5.373, 14.872], [8.665, 8.62, 23.398], [3.594, 3.887, 15.881], [5.549, 3.35, 14.963], [7.016, 6.905, 12.79], [6.055, 7.91, 13.756], [5.947, 0.366, 14.242], [10.036, 6.587, 14.12], [3.369, 8.441, 11.265], [7.57, 0.111, 14.897], [8.477, 2.866, 15.19], [6.002, 9.542, 12.96], [9.86, 9.785, 13.095], [2.471, 6.708, 17.792], [5.928, 8.475, 10.436], [3.578, 7.377, 16.026], [2.068, 3.971, 17.374], [1.886, 9.934, 14.48], [3.803, 0.957, 16.643], [1.236, 5.937, 14.371], [7.092, 3.798, 15.769], [8.908, 1.128, 13.441], [3.474, 4.328, 11.582]]}, "run_times": ["melt and quench of 2 cells with the learned potential PET-MAD, 64 runs (164 atoms): 3,118 to 6,490 s each on 4 vCPUs (AMD EPYC).", "r²SCAN relaxation in VASP, 128 runs (164 atoms): 824 to 10,440 s each on 16 vCPUs (AMD EPYC, Intel Xeon).", "HSE06 single point in VASP, 4 runs (164 atoms): 1,146 to 2,116 s each on 16 vCPUs (AMD EPYC)."]}